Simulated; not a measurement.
{"series": "Ions by the loss of vinyl from Al(vinyl)ₙ, in the gas", "what_changes": "the number of vinyl ligands, n", "about": "These values are gathered from the members' own records, and the series may have further members that aren't given here. A pair of members is compared in the methods that have both. The methods disagree on it if two put it in opposite orders, each by more than any stated margin, and it's otherwise too close to tell if one is within that margin. Signs are counted likewise. A percentage is null where the mean size is within the margin. Agreement between methods doesn't show that they're right.", "quantities": [{"quantity": "the threshold at 0 K of dissociative attachment, with the electron on what is lost, in eV", "methods_and_checks": ["A threshold is the least energy that an electron has to bring for the parts at rest, with no barrier or resonance calculated, and a negative one means that the step gives out energy. Single points in PySCF, in a triple-zeta basis with diffuse functions (quadruple zeta for CCSD(T)), on ωB97X-D3(BJ) structures, with a shared spin–orbit shift and, unless the value is vertical, zero-point energy. A member may never have been made. Each ion has the lowest form that any start reached. Other isomers weren't searched for, and may lie lower. Thresholds of attachment aren't checked against measurements."], "members": [{"member": "e⁻ + Al(vinyl) → Al + C2H3⁻", "ωB97M-V": 2.79, "PBE0-D3(BJ)": 2.77, "r²SCAN-D4": 2.7, "B2GP-PLYP-D3(BJ)": 2.81, "CCSD(T)": 2.75}, {"member": "e⁻ + Al(vinyl)2 → Al(vinyl) + C2H3⁻", "ωB97M-V": 1.4, "PBE0-D3(BJ)": 1.79, "r²SCAN-D4": 1.88, "B2GP-PLYP-D3(BJ)": 1.69, "CCSD(T)": 1.54}, {"member": "e⁻ + Al(vinyl)3 → Al(vinyl)2 + C2H3⁻", "ωB97M-V": 3.35, "PBE0-D3(BJ)": 3.24, "r²SCAN-D4": 3.18, "B2GP-PLYP-D3(BJ)": 3.32, "CCSD(T)": 3.3}], "agreement": {"margin": 0.05, "all methods": {"on_each_member's_sign": {"agree": 3, "disagree": 0}, "on_each_pair's_order": {"agree": 3, "disagree": 0}}, "PBE0-D3(BJ) against ωB97M-V": {"on_each_member's_sign": {"agree": 3, "disagree": 0}, "on_each_pair's_order": {"agree": 3, "disagree": 0}, "mean_difference": 0.0867, "mean_absolute_difference_as_percent_of_the_mean_size": 6.9, "mean_absolute_difference_in_changes_between_members_as_percent_of_their_mean_size": 25.6}, "r²SCAN-D4 against ωB97M-V": {"on_each_member's_sign": {"agree": 3, "disagree": 0}, "on_each_pair's_order": {"agree": 3, "disagree": 0}, "mean_difference": 0.0733, "mean_absolute_difference_as_percent_of_the_mean_size": 9.8, "mean_absolute_difference_in_changes_between_members_as_percent_of_their_mean_size": 33.3}, "B2GP-PLYP-D3(BJ) against ωB97M-V": {"on_each_member's_sign": {"agree": 3, "disagree": 0}, "on_each_pair's_order": {"agree": 3, "disagree": 0}, "mean_difference": 0.0933, "mean_absolute_difference_as_percent_of_the_mean_size": 4.5, "mean_absolute_difference_in_changes_between_members_as_percent_of_their_mean_size": 16.4}, "CCSD(T) against ωB97M-V": {"on_each_member's_sign": {"agree": 3, "disagree": 0}, "on_each_pair's_order": {"agree": 3, "disagree": 0}, "mean_difference": 0.0167, "mean_absolute_difference_as_percent_of_the_mean_size": 3.1, "mean_absolute_difference_in_changes_between_members_as_percent_of_their_mean_size": 9.7}}}, {"quantity": "the threshold at 0 K of dissociative ionisation, in eV", "methods_and_checks": ["A threshold is the least energy that an electron has to bring for the parts at rest, with no barrier or resonance calculated, and a negative one means that the step gives out energy. Single points in PySCF, in a triple-zeta basis with diffuse functions (quadruple zeta for CCSD(T)), on ωB97X-D3(BJ) structures, with a shared spin–orbit shift and, unless the value is vertical, zero-point energy. A member may never have been made. Each ion has the lowest form that any start reached. Other isomers weren't searched for, and may lie lower. The check that follows covers only the members that are marked as within it. On 16 measured thresholds of dissociative ionisation (of halomethanes, three hydrides and three carbonyls), ωB97M-V is off by a mean of 0.25 eV (2.1%), which passes the limit of 3% that was set beforehand, as do its trends."], "members": [{"member": "e⁻ + Al(vinyl) → Al⁺ + C2H3 + 2 e⁻", "ωB97M-V": 9.15, "PBE0-D3(BJ)": 9.38, "r²SCAN-D4": 9.32, "B2GP-PLYP-D3(BJ)": 9.29, "CCSD(T)": 9.39}, {"member": "e⁻ + Al(vinyl)2 → Al(vinyl)⁺ + C2H3 + 2 e⁻", "ωB97M-V": 9.91, "PBE0-D3(BJ)": 10.01, "r²SCAN-D4": 9.93, "B2GP-PLYP-D3(BJ)": 10.02, "CCSD(T)": 10.12}, {"member": "e⁻ + Al(vinyl)3 → Al(vinyl)2⁺ + C2H3 + 2 e⁻", "ωB97M-V": 10.15, "PBE0-D3(BJ)": 10.08, "r²SCAN-D4": 10.02, "B2GP-PLYP-D3(BJ)": 10.14, "CCSD(T)": 10.27}], "agreement": {"margin": 0.05, "all methods": {"on_each_member's_sign": {"agree": 3, "disagree": 0}, "on_each_pair's_order": {"agree": 3, "disagree": 0}}, "PBE0-D3(BJ) against ωB97M-V": {"on_each_member's_sign": {"agree": 3, "disagree": 0}, "on_each_pair's_order": {"agree": 3, "disagree": 0}, "mean_difference": 0.0867, "mean_absolute_difference_as_percent_of_the_mean_size": 1.4, "mean_absolute_difference_in_changes_between_members_as_percent_of_their_mean_size": 30.0}, "r²SCAN-D4 against ωB97M-V": {"on_each_member's_sign": {"agree": 3, "disagree": 0}, "on_each_pair's_order": {"agree": 3, "disagree": 0}, "mean_difference": 0.02, "mean_absolute_difference_as_percent_of_the_mean_size": 1.1, "mean_absolute_difference_in_changes_between_members_as_percent_of_their_mean_size": 30.0}, "B2GP-PLYP-D3(BJ) against ωB97M-V": {"on_each_member's_sign": {"agree": 3, "disagree": 0}, "on_each_pair's_order": {"agree": 3, "disagree": 0}, "mean_difference": 0.08, "mean_absolute_difference_as_percent_of_the_mean_size": 0.9, "mean_absolute_difference_in_changes_between_members_as_percent_of_their_mean_size": 15.0}, "CCSD(T) against ωB97M-V": {"on_each_member's_sign": {"agree": 3, "disagree": 0}, "on_each_pair's_order": {"agree": 3, "disagree": 0}, "mean_difference": 0.19, "mean_absolute_difference_as_percent_of_the_mean_size": 2.0, "mean_absolute_difference_in_changes_between_members_as_percent_of_their_mean_size": 12.0}}}, {"quantity": "the threshold at 0 K of dissociative attachment, with the electron on what remains, in eV", "methods_and_checks": ["A threshold is the least energy that an electron has to bring for the parts at rest, with no barrier or resonance calculated, and a negative one means that the step gives out energy. Single points in PySCF, in a triple-zeta basis with diffuse functions (quadruple zeta for CCSD(T)), on ωB97X-D3(BJ) structures, with a shared spin–orbit shift and, unless the value is vertical, zero-point energy. A member may never have been made. Each ion has the lowest form that any start reached. Other isomers weren't searched for, and may lie lower. Thresholds of attachment aren't checked against measurements."], "members": [{"member": "e⁻ + Al(vinyl) → Al⁻ + C2H3", "ωB97M-V": 3.17, "PBE0-D3(BJ)": 2.79, "r²SCAN-D4": 2.57, "B2GP-PLYP-D3(BJ)": 3.1, "CCSD(T)": 2.99}, {"member": "e⁻ + Al(vinyl)2 → Al(vinyl)⁻ + C2H3", "ωB97M-V": 2.11, "PBE0-D3(BJ)": 2.04, "r²SCAN-D4": 1.93, "B2GP-PLYP-D3(BJ)": 2.22, "CCSD(T)": 2.07}, {"member": "e⁻ + Al(vinyl)3 → Al(vinyl)2⁻ + C2H3", "ωB97M-V": 2.83, "PBE0-D3(BJ)": 2.74, "r²SCAN-D4": 2.68, "B2GP-PLYP-D3(BJ)": 2.87, "CCSD(T)": 2.76}], "agreement": {"margin": 0.05, "all methods": {"on_each_member's_sign": {"agree": 3, "disagree": 0}, "on_each_pair's_order": {"agree": 2, "disagree": 1}}, "PBE0-D3(BJ) against ωB97M-V": {"on_each_member's_sign": {"agree": 3, "disagree": 0}, "on_each_pair's_order": {"agree": 2, "disagree": 0, "too_close_to_tell": 1}, "mean_difference": -0.18, "mean_absolute_difference_as_percent_of_the_mean_size": 6.7, "mean_absolute_difference_in_changes_between_members_as_percent_of_their_mean_size": 29.2}, "r²SCAN-D4 against ωB97M-V": {"on_each_member's_sign": {"agree": 3, "disagree": 0}, "on_each_pair's_order": {"agree": 2, "disagree": 1}, "mean_difference": -0.31, "mean_absolute_difference_as_percent_of_the_mean_size": 11.5, "mean_absolute_difference_in_changes_between_members_as_percent_of_their_mean_size": 42.5}, "B2GP-PLYP-D3(BJ) against ωB97M-V": {"on_each_member's_sign": {"agree": 3, "disagree": 0}, "on_each_pair's_order": {"agree": 3, "disagree": 0}, "mean_difference": 0.0267, "mean_absolute_difference_as_percent_of_the_mean_size": 2.7, "mean_absolute_difference_in_changes_between_members_as_percent_of_their_mean_size": 17.0}, "CCSD(T) against ωB97M-V": {"on_each_member's_sign": {"agree": 3, "disagree": 0}, "on_each_pair's_order": {"agree": 3, "disagree": 0}, "mean_difference": -0.0967, "mean_absolute_difference_as_percent_of_the_mean_size": 3.6, "mean_absolute_difference_in_changes_between_members_as_percent_of_their_mean_size": 13.2}}}]}